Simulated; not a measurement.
{"formula": "Ag2VF6", "space_group": "P2_1/c", "property": "magnetic ground state among collinear orders", "method": {"name": "r²SCAN+U (U = 1 eV on V)", "program": "dft", "known_error": "On oxides and halides with a U in our tests, it told rightly whether a magnet has a net moment or is an antiferromagnet in 158 of 184, missed measured ordered moments by 0.3 μB on average, and gave an order to 10 of 11 that really have none. Its competing phases and elements may have used any of our builds. Put on one zero, their energies agreed within 0.13 meV per atom in nine of ten, but about one magnetic run in fifty ended in another state."}, "notes": ["The moments are spins alone, and a site's is that within a sphere whose radius is about 0.4 of its atom's shortest bond.", "In our tests on five chlorides and bromides, the gap in r²SCAN with a U was up to 1.5 eV too narrow. We have tested no fluoride, whose gap may be several eV too narrow.", "A U can give moments to a compound with one d electron that really has none, as it does the metal SrVO₃, and VO₂, whose ions really pair."], "caution": "Some of these results are doubtful; see the notes after them.", "values": {"magnetic_order": "ferromagnetic", "kind_of_order_is_decided_in_this_method": false, "net_moment_μB_per_formula_unit": 1.0, "magnetisation_T": 0.095, "site_moments_μB": {"V": 0.78}, "list_of_orders": [{"order": "parallel spins", "energy_meV_per_magnetic_atom": 0}, {"order": "spins opposed in none of the V–V pairs at 5.10 Å, all at 5.81 Å and all at 6.11 Å", "energy_meV_per_magnetic_atom": 0.1}, {"order": "spins opposed in half of the V–V pairs at 5.10 Å, none at 5.81 Å and all at 6.11 Å", "energy_meV_per_magnetic_atom": 0.2}, {"order": "spins opposed in half of the V–V pairs at 5.10 Å, none at 5.81 Å and none at 6.11 Å", "energy_meV_per_magnetic_atom": 0.2}, {"order": "spins opposed in all of the V–V pairs at 5.10 Å, none at 5.81 Å and none at 6.11 Å", "energy_meV_per_magnetic_atom": 0.4}]}, "structure": {"cell": {"a": 6.113, "b": 7.126, "c": 7.291, "beta": 129.52}, "sites": [["Ag", "4e", 0.2976, 0.0721, 0.6233], ["V", "2a", 0, 0, 0], ["F", "4e", 0.1782, 0.7337, 0.6185], ["F", "4e", 0.1895, 0.0387, 0.8902], ["F", "4e", 0.3002, 0.1124, 0.2902]], "relaxed_in": "r²SCAN+U (U = 1 eV on V)", "starting_structure": "a calculated one from the Alexandria database"}, "ground_state": {"method": "r²SCAN+U", "program": "dft", "energy_above_hull_meV_per_atom": 7}, "notes_on_the_results": {"notes": ["By their coarse meshes of k-points, the list's energies can be several meV off.", "The lowest orders that were compared lie within 1 meV per magnetic atom of each other, so in this method the crystal would order only below about 10 K, if at all, unless other pairs of spins couple more strongly.", "The crystal lies 7 meV per atom above another structure of this formula, one from our own calculations in space group P-1.", "The magnetic order is undecided, since the lowest states are too close to rank with confidence. One of them has opposed spins and no net moment, and the values are for another.", "This is the lowest state found from 16 collinear starts. The list's distances and energies, per V, are from rougher runs with fewer k-points, on the structure relaxed from parallel spins. With the full k-points, and relaxed only where that promised a gain, the best other state lies 0.1 meV per V higher. The gap depends on the order: in r²SCAN+U and on the same k-points, another state, with opposed spins and no net moment, has a gap that is 0.08 eV wider. The list leaves out further states, from +0.3 up.", "The electrons with a U may settle in several states, and this is the lowest that a search found in this cell."]}}